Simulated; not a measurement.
{"material": "HfO2 with Nd on 6.25% of the cation sites and compensating vacancies on 1.56% of the O sites, as a (001) film at 0% biaxial strain", "wanted": "its permittivity, stiffness and piezoelectric constants", "series": ["HfO2 with 2 X on cation sites and 1 anion vacancy, in a cell of 32 formula units, as a (001) film at 0% strain: the element X changes", "Fluorite oxides with 2 Nd on cation sites and 1 anion vacancy, in a cell of 32 formula units, as a (001) film at 0% strain: the host changes", "HfO2 with 2 Nd on cation sites and 1 anion vacancy, in a cell of 32 formula units, as a (001) film: the strain changes"], "method": "Plane-wave PAW DFT in our DFT code, at 0 K, in a neutral periodic cell of 32 formula units, Hf30Nd2O63, with a smooth cutoff centred at 570 eV (510 in HSE06). Structures were searched with the learned potential PET-MAD, and relaxed on the forces of r²SCAN+rVV10. The cations are in one fixed quasi-random arrangement. Vacancies and guest anions are on the lowest sites that a search of each stress-free phase found. The search for the tetragonal phase leans against forms in which Hf and Zr lose their eighth bond, so such a form can lie lower. The film is a bulk cell with no surfaces, whose plane is held at this strain from the same composition's stress-free polar phase (positive is tensile). It can stretch and shear out of that plane. The other phases are clamped to that plane, each in the lowest of the orientations that fit it best. One that wasn't found may last in an orientation that fits less well. The 4f shell of Nd is held in the core. Values in r²SCAN, PBEsol and LDA are each relaxed again in that functional, on its own lattice. Gaps are between the last filled and the first empty level on four k-points that include Γ, after a search for lower electronic states, and HSE06's are on the r²SCAN+rVV10 structures. Optical permittivities and Born charges are by perturbation theory, on k-points that our DFT code refines. The ions' harmonic response, the stiffness and the Berry phases are by finite differences on the k-point (¼, ¼, ¼).", "definitions": "Permittivities are relative and at fixed strain, stiffnesses are at fixed field, and piezoelectric constants are the proper ones. All are those of one domain, with no part from moving walls, hopping defects or a change of phase. Axes 1, 2 and 3 are x, y and z, which lie along or near each cell's a, b and c. In the polar phase a is the long axis, and c points along the polarisation as counted from the fluorite structure. The tetragonal phase has a cell like the fluorite's, and its fourfold axis is that of its largest shift, which is usually a. d33f is along the normal of the film, with the plane across it clamped. A mean is a third of the trace. Stiffnesses are the slopes of the stress in the strained state, and C13 is that of σ3. The effective polar frequency is that at which one vibration with all the Born charges' strength would give the ions' part of the permittivity. The shifts are means along axis 3, for a field or a strain along it, and linearity is tested only there. Coordinations are Hoppe's effective ones.", "known_errors": ["Mean errors of r²SCAN+rVV10 against measurements at room temperature, with marks that were set beforehand: monoclinic and polar fluorites' static permittivity, 17% on 4 values (mark 25%); bulk yttria-stabilised zirconia's static permittivity, 21% on 4 values (mark 20%) and 44% on 1 change with doping, which misses; doped tetragonal and cubic films' static permittivity, 41% on 6 values (mark 25%), which misses; yttria-stabilised zirconia's optical permittivity, 9% on 1 value (mark 10%).", "For HfO2 and its alloys alone, the sizes were off by these amounts: static permittivity −31 to +145% (8 values).", "For ZrO2 and its alloys alone, the sizes were off by these amounts: static permittivity −11 to +27% (6 values); optical permittivity +9% (1 value).", "Laboratories differ by up to about half on these permittivities. Stiffnesses, piezoelectric constants, strained films and uncompensated vacancies weren't checked against measurements.", "Against denser k-meshes, in one or two doped cells, the semilocal permittivities, stiffnesses and e33 moved by 0.2% at most, and the shears' e by under 2%, but the one k-point splits tetragonal HfO2's two equal principal values by up to 6%.", "In 16 polar cells VASP, along our DFT code's patterns of shifts, differed on average by 2.9% in the ions' part of ε33, 3.7% in e33 and 0.6% in C33.", "In 3 doped hafnias, the standard deviation between two or three quasi-random arrangements was 0 to 2% in the monoclinic phase's mean static permittivity, 1 to 5% in the polar one's, 18 to 39% in the tetragonal one's and 7 to 43% in e33.", "In 5 doped zirconias, the standard deviation between two or three quasi-random arrangements was 0 to 1% in the monoclinic phase's mean static permittivity, 1 to 10% in the polar one's, 2 to 7% in the tetragonal one's and 3 to 32% in e33."], "doubts": ["Some of these results are doubtful; see the notes after them."], "phases": {"polar orthorhombic (Pca2₁)": {"mean_static_permittivity": {"r²SCAN+rVV10": 21.6, "r²SCAN": 22.3, "PBEsol": 22.9, "LDA": 21.7}, "static_permittivity_normal_to_the_film": {"r²SCAN+rVV10": 22.7, "r²SCAN": 23.4, "PBEsol": 23.7, "LDA": 22.3}, "static_permittivity_11_22_33": {"r²SCAN+rVV10": [19.2, 22.8, 22.7], "r²SCAN": [19.8, 23.8, 23.4], "PBEsol": [20.4, 24.7, 23.7], "LDA": [19.3, 23.4, 22.3]}, "mean_optical_permittivity": {"r²SCAN+rVV10": 4.7, "r²SCAN": 4.67, "PBEsol": 5.1, "LDA": 5.12}, "e33_C_per_m2": {"r²SCAN+rVV10": -1.49, "r²SCAN": -1.36, "PBEsol": -1.41, "LDA": -1.56}, "e31_C_per_m2": {"r²SCAN+rVV10": -1.54, "r²SCAN": -1.81, "PBEsol": -1.47, "LDA": -1.18}, "e32_C_per_m2": {"r²SCAN+rVV10": -1.51, "r²SCAN": -1.5, "PBEsol": -1.43, "LDA": -1.4}, "e15_C_per_m2": {"r²SCAN+rVV10": -0.25, "r²SCAN": -0.33, "PBEsol": -0.24, "LDA": -0.15}, "e24_C_per_m2": {"r²SCAN+rVV10": 0.59, "r²SCAN": 0.57, "PBEsol": 0.64, "LDA": 0.67}, "d33f_pm_per_V": {"r²SCAN+rVV10": -3.98, "r²SCAN": -3.62, "PBEsol": -3.93, "LDA": -4.19}, "C11_C22_C33_GPa": {"r²SCAN+rVV10": [375, 384, 381], "r²SCAN": [351, 383, 383], "PBEsol": [359, 369, 366], "LDA": [396, 388, 378]}, "C23_C13_C12_GPa": {"r²SCAN+rVV10": [127, 114, 146], "r²SCAN": [126, 105, 136], "PBEsol": [124, 113, 142], "LDA": [133, 130, 161]}, "C44_C55_C66_GPa": {"r²SCAN+rVV10": [92, 85, 122], "r²SCAN": [90, 79, 117], "PBEsol": [85, 79, 115], "LDA": [90, 88, 124]}, "gap_eV": {"r²SCAN+rVV10": 3.86, "r²SCAN": 3.92, "PBEsol": 3.41, "LDA": 3.38, "HSE06": 4.94}, "lattice_constants_A": {"r²SCAN+rVV10": [5.258, 5.041, 5.083], "r²SCAN": [5.275, 5.054, 5.099], "PBEsol": [5.254, 5.041, 5.081], "LDA": [5.206, 5.0, 5.036]}, "what_explains_them_in_r²SCAN+rVV10": {"angles_deg": [89.7, 90.0, 90.0], "volume_per_cation_site_A3": 33.68, "density_g_per_cm3": 10.248, "by_element": {"Nd": {"coordination": 6.5, "bond_A": 2.344, "bader_charge_e": 2.2, "mean_born_charge_e": 4.15, "shift_against_O_pm_per_MV_per_cm": 0.95, "shift_against_O_pm_per_percent_of_strain": -2.08}, "Hf": {"coordination": 6.6, "bond_A": 2.129, "bader_charge_e": 2.73, "mean_born_charge_e": 5.18, "shift_against_O_pm_per_MV_per_cm": 0.74, "shift_against_O_pm_per_percent_of_strain": -1.03}, "O": {"coordination": 3.3, "bond_A": 2.134, "bader_charge_e": -1.37, "mean_born_charge_e": -2.6}}, "mean_stress_in_the_plane_GPa": 0.0, "anions'_mean_polar_shift_A": 0.276, "vacancies'_and_guest_anions'_sites": [{"what": "anion vacancy", "bonded_sites": ["Hf", "Hf", "Nd"], "nearest_dopant_A": 2.0}], "effective_polar_frequency_per_cm": 300, "ions'_part_of_the_permittivity_33": {"linear": 18.1, "between fields of ±1 MV/cm": 18.1}, "with_the_ions_clamped": {"e33_C_per_m2": 0.58, "C33_GPa": 439}, "ions'_part_of_e33_C_per_m2": {"linear": -2.07, "between strains of ±0.5%": -2.07}}}, "tetragonal (P4₂/nmc)": {"orientation": "It has its fourfold axis in the film's plane.", "mean_static_permittivity": {"r²SCAN+rVV10": 29.3, "r²SCAN": 29.8, "PBEsol": 30.6, "LDA": 31.5}, "static_permittivity_normal_to_the_film": {"r²SCAN+rVV10": 29.1, "r²SCAN": 29.4, "PBEsol": 29.9, "LDA": 32.3}, "static_permittivity's_principal_values": {"r²SCAN+rVV10": [24.4, 28.7, 34.8], "r²SCAN": [25.1, 29.2, 35.1], "PBEsol": [26.0, 29.6, 36.3], "LDA": [25.3, 30.0, 39.2]}, "mean_optical_permittivity": {"r²SCAN+rVV10": 4.72, "r²SCAN": 4.69, "PBEsol": 5.12, "LDA": 5.14}, "gap_eV": {"r²SCAN+rVV10": 4.47, "r²SCAN": 4.5, "PBEsol": 3.97, "LDA": 3.96, "HSE06": 5.62}, "lattice_constants_A": {"r²SCAN+rVV10": [5.258, 5.041, 5.104], "r²SCAN": [5.275, 5.054, 5.119], "PBEsol": [5.254, 5.041, 5.099], "LDA": [5.206, 5.0, 5.053]}, "share_of_Hf_and_Zr_with_eight_bonds_of_those_that_vacancies_allow": {"r²SCAN+rVV10": 0.3, "r²SCAN": 0.27, "PBEsol": 0.27, "LDA": 0.38}, "what_explains_them_in_r²SCAN+rVV10": {"angles_deg": [90.9, 89.2, 90.0], "volume_per_cation_site_A3": 33.81, "density_g_per_cm3": 10.207, "by_element": {"Nd": {"coordination": 7.7, "bond_A": 2.411, "bader_charge_e": 2.22, "mean_born_charge_e": 4.14, "shift_against_O_pm_per_MV_per_cm": 0.67}, "Hf": {"coordination": 6.6, "bond_A": 2.135, "bader_charge_e": 2.73, "mean_born_charge_e": 5.2, "shift_against_O_pm_per_MV_per_cm": 1.03}, "O": {"coordination": 3.4, "bond_A": 2.146, "bader_charge_e": -1.37, "mean_born_charge_e": -2.61}}, "mean_stress_in_the_plane_GPa": 2.0, "anions'_mean_tetragonal_shift_along_a_b_c_A": [0.06, 0.17, 0.14], "vacancies'_and_guest_anions'_sites": [{"what": "anion vacancy", "bonded_sites": ["Hf", "Hf", "Hf", "Hf"], "nearest_dopant_A": 4.2}], "effective_polar_frequency_per_cm": 248, "ions'_part_of_the_permittivity_33": {"linear": 24.4, "between fields of ±1 MV/cm": 24.6}}}, "monoclinic (P2₁/c)": {"orientation": "It has its long axis (when stress-free) along the film's normal and its twofold axis in the film's plane.", "mean_static_permittivity": {"r²SCAN+rVV10": 17.7, "r²SCAN": 18.1, "PBEsol": 18.6, "LDA": 17.7}, "static_permittivity_normal_to_the_film": {"r²SCAN+rVV10": 15.2, "r²SCAN": 15.5, "PBEsol": 15.7, "LDA": 14.9}, "static_permittivity's_principal_values": {"r²SCAN+rVV10": [14.8, 18.9, 19.5], "r²SCAN": [15.2, 19.5, 19.8], "PBEsol": [15.4, 19.8, 20.5], "LDA": [14.7, 18.8, 19.7]}, "mean_optical_permittivity": {"r²SCAN+rVV10": 4.59, "r²SCAN": 4.55, "PBEsol": 4.95, "LDA": 4.98}, "gap_eV": {"r²SCAN+rVV10": 4.04, "r²SCAN": 4.09, "PBEsol": 3.57, "LDA": 3.52, "HSE06": 5.11}, "lattice_constants_A": {"r²SCAN+rVV10": [5.258, 5.041, 5.262], "r²SCAN": [5.275, 5.054, 5.297], "PBEsol": [5.254, 5.041, 5.28], "LDA": [5.206, 5.0, 5.224]}, "what_explains_them_in_r²SCAN+rVV10": {"angles_deg": [98.3, 90.1, 90.0], "volume_per_cation_site_A3": 34.5, "density_g_per_cm3": 10.004, "by_element": {"Nd": {"coordination": 6.2, "bond_A": 2.315, "bader_charge_e": 2.19, "mean_born_charge_e": 4.13, "shift_against_O_pm_per_MV_per_cm": 0.56}, "Hf": {"coordination": 6.6, "bond_A": 2.125, "bader_charge_e": 2.72, "mean_born_charge_e": 5.11, "shift_against_O_pm_per_MV_per_cm": 0.43}, "O": {"coordination": 3.4, "bond_A": 2.131, "bader_charge_e": -1.36, "mean_born_charge_e": -2.57}}, "mean_stress_in_the_plane_GPa": -0.9, "vacancies'_and_guest_anions'_sites": [{"what": "anion vacancy", "bonded_sites": ["Hf", "Hf", "Nd"], "nearest_dopant_A": 2.1}], "effective_polar_frequency_per_cm": 336, "ions'_part_of_the_permittivity_33": {"linear": 10.8, "between fields of ±1 MV/cm": 10.8}}}}, "r²SCAN+rVV10_structure_of_the_polar_phase": {"cell_A": [[10.516, 0.0, 0.0], [0.0, 10.081, 0.0], [0.006, 0.048, 10.166]], "fractional_positions": {"Nd": "0.9916 0.9984 0.9953; 0.7572 0.5012 0.7491", "Hf": "0.9844 0.9907 0.5007; 0.0204 0.7533 0.7463; 0.0198 0.7570 0.2486; 0.9864 0.4890 0.9997; 0.9840 0.4899 0.4970; 0.0139 0.2596 0.7489; 0.0179 0.2625 0.2537; 0.7646 0.9850 0.7439; 0.7675 0.9951 0.2548; 0.7390 0.7681 0.0187; 0.7357 0.7609 0.4944; 0.7669 0.4904 0.2493; 0.7325 0.2573 0.0020; 0.7338 0.2556 0.4990; 0.4837 0.9916 0.9981; 0.4822 0.9933 0.4967; 0.4982 0.7641 0.7413; 0.5151 0.7585 0.2481; 0.4858 0.4888 0.0049; 0.4866 0.4870 0.5038; 0.5152 0.2525 0.7513; 0.5168 0.2583 0.2510; 0.2603 0.9916 0.7500; 0.2668 0.9918 0.2488; 0.2363 0.7541 0.9989; 0.2328 0.7574 0.4969; 0.2681 0.4858 0.7497; 0.2692 0.4911 0.2534; 0.2338 0.2627 0.0051; 0.2337 0.2568 0.5003", "O": "0.8541 0.8384 0.8678; 0.8837 0.8494 0.6231; 0.8694 0.8562 0.3765; 0.8765 0.8479 0.1343; 0.9467 0.5875 0.8195; 0.8242 0.5937 0.5482; 0.9374 0.5857 0.3088; 0.8106 0.5851 0.0513; 0.8735 0.3404 0.8804; 0.8836 0.3530 0.6217; 0.8659 0.3556 0.3755; 0.8837 0.3595 0.1287; 0.9279 0.0846 0.7904; 0.8103 0.0808 0.5594; 0.9351 0.0914 0.3200; 0.8072 0.0950 0.0814; 0.6139 0.8604 0.8746; 0.6275 0.8893 0.6243; 0.6145 0.8923 0.3754; 0.6314 0.9016 0.1275; 0.5844 0.6456 0.5939; 0.6862 0.6634 0.3147; 0.5719 0.6576 0.0712; 0.6094 0.3814 0.8813; 0.6261 0.3794 0.6202; 0.6190 0.3968 0.3742; 0.6335 0.3932 0.1273; 0.6774 0.1442 0.8283; 0.5668 0.1521 0.5732; 0.6801 0.1602 0.3230; 0.5602 0.1604 0.0721; 0.3635 0.8558 0.8720; 0.3783 0.8571 0.6192; 0.3654 0.8547 0.3714; 0.3885 0.8552 0.1209; 0.4547 0.5888 0.8247; 0.3272 0.5948 0.5762; 0.4368 0.5919 0.3267; 0.3222 0.5904 0.0744; 0.3661 0.3556 0.8759; 0.3831 0.3526 0.6264; 0.3698 0.3557 0.3783; 0.3825 0.3543 0.1284; 0.4305 0.0844 0.8181; 0.3157 0.0904 0.5716; 0.4332 0.0903 0.3207; 0.3162 0.0873 0.0678; 0.1237 0.8797 0.8647; 0.1333 0.8940 0.6200; 0.1163 0.8942 0.3742; 0.1446 0.8835 0.1296; 0.1945 0.6530 0.8190; 0.0723 0.6559 0.5686; 0.1850 0.6576 0.3219; 0.0656 0.6614 0.0661; 0.1199 0.3919 0.8767; 0.1354 0.3934 0.6273; 0.1200 0.3949 0.3771; 0.1363 0.4057 0.1281; 0.1746 0.1516 0.8309; 0.0666 0.1612 0.5671; 0.1861 0.1599 0.3222; 0.0734 0.1781 0.0825"}}, "notes_on_the_results": {"doubts": ["In every method the tetragonal cell has distorted with the cell's own period, and only 27 to 38% of the Hf and Zr that could have eight bonds keep them. That can halve its permittivity."]}, "run_times": ["one phase's search with PET-MAD, and its r²SCAN+rVV10 relaxations in our DFT code, 3 runs (95 atoms): 1,102 to 1,686 s each on 4 vCPUs (AMD EPYC).", "one phase's search with PET-MAD, and its r²SCAN+rVV10 relaxations in our DFT code, 3 runs (95 atoms): 1,264 to 2,782 s each on 8 vCPUs (AMD EPYC, Intel Xeon).", "one phase's r²SCAN+rVV10 relaxations in our DFT code as a clamped film, with starts and steps from PET-MAD, 3 runs (95 atoms): 193 to 1,147 s each on 8 vCPUs (Intel Xeon).", "r²SCAN+rVV10 relaxations and responses to fields and strains, for 3 phases, in our DFT code (95 atoms): 5,874 s on 16 vCPUs (AMD EPYC 9755).", "the phases relaxed again in r²SCAN, in our DFT code, with steps from PET-MAD (95 atoms): 340 s on 8 vCPUs (AMD EPYC).", "r²SCAN relaxations and responses to fields and strains, for 3 phases, in our DFT code (95 atoms): 6,819 s on 16 vCPUs (Intel Xeon).", "the phases relaxed again in PBEsol, in our DFT code, with steps from PET-MAD (95 atoms): 492 s on 8 vCPUs (Intel Xeon).", "PBEsol relaxations and responses to fields and strains, for 3 phases, in our DFT code (95 atoms): 1,262 s on 16 vCPUs (AMD EPYC).", "the phases relaxed again in LDA, in our DFT code, with steps from PET-MAD (95 atoms): 446 s on 8 vCPUs (Intel Xeon).", "LDA relaxations and responses to fields and strains, for 3 phases, in our DFT code (95 atoms): 1,418 s on 16 vCPUs (Intel Xeon).", "HSE06 single points in our DFT code, with a search for lower electronic states (95 atoms): 32 s on one H100."]}